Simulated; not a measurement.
{"formula": "MnZn15", "space_group": "P-6m2", "property": "magnetic ground state among collinear orders", "method": {"name": "r²SCAN", "program": "dft", "known_error": "On metals of V to Ni other than oxides and halides in our tests, it told rightly whether a magnet has a net moment or is an antiferromagnet in 82 of 96, made strong magnets' net moments 14% too large on average, and gave moments to 13 of 22 that have no magnetic order. Its competing phases and elements may have used any of our builds. Put on one zero, their energies agreed within 0.13 meV per atom in nine of ten, but about one magnetic run in fifty ended in another state."}, "notes": ["The moments are spins alone, and a site's is that within a sphere whose radius is about 0.4 of its atom's shortest bond.", "A label such as Zn3 counts that element's sites, in the structure's order.", "Moments that are too large can reverse the polarisation's sign, as they do in iron.", "In our tests r²SCAN made most magnetic metals' net moments too large, a few by over half. A weak moment can be several times too large, and even a large one may not be real."], "caution": "Some of these results are doubtful; see the notes after them.", "values": {"magnetic_order": "ferromagnetic", "kind_of_order_is_decided_in_this_method": true, "net_moment_μB_per_formula_unit": 3.42, "magnetisation_T": 0.18, "site_moments_μB": {"Mn": 3.57, "Zn3": -0.03}, "spin_polarisation_at_fermi_level_percent": -23, "list_of_orders": [{"order": "parallel spins", "energy_meV_per_magnetic_atom": 0}, {"order": "spins opposed in none of the Mn–Mn pairs at 5.49 Å and half at 8.62 Å", "energy_meV_per_magnetic_atom": 29}, {"order": "spins opposed in none of the Mn–Mn pairs at 5.49 Å and all at 8.62 Å", "energy_meV_per_magnetic_atom": 82}, {"order": "spins opposed in 2/3 of the Mn–Mn pairs at 5.49 Å and none at 8.62 Å", "energy_meV_per_magnetic_atom": 97}]}, "structure": {"cell": {"a": 5.502, "c": 8.575}, "sites": [["Mn", "1a", 0, 0, 0], ["Zn", "1b", 0, 0, 0.5], ["Zn", "2h", "1/3", "2/3", 0.2492], ["Zn", "3j", 0.5015, 0.4985, 0], ["Zn", "3k", 0.5, 0.5, 0.5], ["Zn", "6n", 0.8347, 0.1653, 0.2497]], "relaxed_in": "r²SCAN", "starting_structure": "a calculated one from the Alexandria database"}, "ground_state": {"method": "r²SCAN", "program": "dft", "energy_above_hull_meV_per_atom": 7}, "notes_on_the_results": {"notes": ["By their coarse meshes of k-points, the list's energies can be several meV off.", "The polarisation is averaged over about 0.1 eV, and is negative since it favours the minority spin.", "This is the lowest state found from five collinear starts. The list's distances and energies, per Mn, are from rougher runs with fewer k-points, on the structure relaxed from parallel spins. With the two compared states relaxed and with the full k-points, the best other state of short period (spins opposed in none of the pairs at 5.49 Å and all at 8.62 Å) lies 71 meV per Mn higher. An order that turns over less often, as with two layers up and two down, or unevenly, as with one spin in four, lies closer to parallel spins, at +32 meV per Mn with the full k-points, but isn't counted as the best other state. The list leaves out further states, from +131 up."]}}